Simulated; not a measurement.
{"formula": "Ti3AlC2", "space_group": "P6_3/mmc", "property": "barrier to an atom's migration", "of": {"atom": "Al", "mechanism": "interstitial", "path": "the easiest"}, "method": {"name": "r²SCAN in a supercell, on paths from nudged elastic bands in the learned potential PET-MAD", "program": "The DFT code, with UPET 0.3.1 and ASE 3.30 for the paths"}, "notes": ["The barrier is the least energy, above the lowest form of one isolated interstitial, at which the hops that were found join into an endless path. The energy to make the interstitial, its binding to other defects, and zero-point motion are left out.", "The supercell has 108 atoms and repeats every 9.2 Å, with the crystal's lattice held. The interstitial is neutral, since the crystal is a metal.", "The potential's own values and the hops' lengths come from structures that the learned potential PET-MAD relaxed and DFT didn't. The potential was trained on r²SCAN.", "The atoms may move in turn, so at the saddle the one that moves farthest needn't be in the bottleneck.", "Within one search, any second potential only recalculates the energies, with no atom moved, and its figures aren't given here.", "The search follows a limited number of forms and hops, and can miss a lower path.", "Fixed settings of the search for hops, unless a run says otherwise: BFGS relaxes the defect's forms to 0.015 eV/Å or for 150 steps, whichever comes first. A band starts with 5 to 9 images between its ends, and has springs of 1 eV/Å² and the improved tangent. FIRE moves it to 0.3 eV/Å or for 25 steps, and then, with its top image climbing and looser limits for the others, to 0.04 eV/Å or for 80 steps. A band that passes a resting place is split there. A top image that hasn't settled is then moved on its own, by BFGS. A hop is given up if its ends relax to other places, if over 0.12 eV/Å is left on its top image, or if an atom jumps over 2.2 Å between images. In a larger cell BFGS relaxes each form and saddle to 0.01 eV/Å or for 110 steps, with a saddle kept from moving along its band. Any band still running 120 minutes into the search is stopped, and so is any relaxation at 180 minutes.", "Fixed settings of DFT's correction of a hop: it takes up to 10 quasi-Newton steps, which start from the potential's force constants and move no atom over 0.2 Å. They end once the next is predicted to change the energy by under 0.02 eV, or 0.06 after the last that is allowed, and that change is added. A saddle whose first forces reach 0.15 eV/Å (rms) is also tested by a step off it, if any step is left."], "caution": "Some of these results are doubtful; see the notes after them.", "values": {"barrier_eV": 0.2, "path_crosses_the_crystal": "in the ab plane", "hops_calculated_in_DFT": [{"between": "two like interstitial sites", "atoms_move_by_Å": [1.77, 1.77], "saddle_above_the_lowest_form_eV": 0.2}], "neighbours_of_the_atom_that_moves_farthest": {"at_the_limiting_saddle": "6 Ti at 2.78 to 3.14 Å, 2 C at 3.40 Å, 3 Al at 2.37 to 2.51 Å and 1 more Al at 3.20 Å", "nearest_other_atom_there": "Al at 3.84 Å", "nearest_Ti_there_had_they_not_moved": "2.76 to 3.18 Å"}, "by_the_learned_potential_alone": {"barrier_without_size_correction_eV": null, "energies_along_the_limiting_hop_without_size_correction_eV": [0.0, 0.08, 0.18, 0.26, 0.0, 0.14, 0.17, 0.12, 0.0], "limiting_hop_bows_by_Å": 0.2}}, "structure": {"cell": {"a": 3.069, "c": 18.631}, "sites": [["Ti", "2a", 0, 0, 0], ["Ti", "4f", "1/3", "2/3", 0.1271], ["Al", "2b", 0, 0, 0.25], ["C", "4f", "1/3", "2/3", 0.5694]], "relaxed_in": "r²SCAN", "starting_structure": "a calculated one from the Materials Project"}, "ground_state": {"method": "r²SCAN", "program": "dft", "energy_above_hull_meV_per_atom": 0, "magnetic_order": "none"}, "notes_on_the_results": {"notes": ["As the potential relaxes it in this supercell, without DFT, the interstitial is at (0.67, 0.33, 0.25), with 6 Ti at 2.86 Å, 2 C at 3.37 Å and 3 Al at 2.42 Å.", "The barrier isn't corrected for the strain between the defect and its periodic copies, which is often worth 0.1 eV. The potential's correction, from a cell of 324 atoms (15.9 Å), wasn't applied, since its energies, on structures that it relaxed and DFT didn't, shift there against each other by up to 0.26 eV, which is more than strain would explain, so the cell's size may matter more than usual.", "In the potential, and before any correction for the cell's size, the limiting hop has a resting place on the way, 0.26 eV below the saddle.", "On the potential's interstitial and saddle, r²SCAN found forces of 0.08 eV/Å (rms). Relaxing them in r²SCAN moved atoms by up to 0.09 Å. That took 1 step for the interstitial and 1 step for the saddle.", "The limiting hop has another hump, at 0.17 eV in the potential, which DFT didn't calculate, so the barrier may be higher.", "No barrier is given for all three directions, since the search in the learned potential found no path in all three directions among the hops of up to 6.3 Å that it screened. Longer hops, and paths by way of any but the lowest few resting places, weren't tried.", "The potential's own barrier has no value, since the top of a hop that may decide the barrier changes from 0.26 to 0.00 eV between supercells of 108 and 324 atoms. Taken as they stand, its energies give 0.26 eV in this supercell."]}, "run_times": {"this_property": ["The learned potential PET-MAD, relaxations and nudged elastic bands for an interstitial's hops (109 atoms, at least 1 path, minima and saddles relaxed again with 325 atoms): 1.9 min on 16 vCPUs (AMD EPYC).", "The learned potential PET-MAD, finite-difference Hessian to precondition DFT's steps, 2 runs (109 atoms): 97 to 98 s each on 4 vCPUs (AMD EPYC).", "r²SCAN single point, 4 runs (109 atoms, 75 k-points): 77 s to 3.9 min each on 16 vCPUs (AMD EPYC), summing to 9.9 min.", "Together these used 3.3 vCPU-hours."]}}